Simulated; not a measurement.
{"formula": "CaLaCu2", "space_group": "Fm-3m", "property": "plasma frequency and Fermi velocity", "method": {"name": "r²SCAN", "program": "The DFT code and BoltzTraP2 26.3.1", "known_error": "In our tests on 28 metals, its plasma frequencies missed the measured ones by 13% in the median and were mostly too high, most of all in the magnets Fe and FeSn, at 1.7 and 2.6 times the measured."}, "notes": ["BoltzTraP2 interpolated the bands from 195 irreducible k-points. The sums over the Fermi surface are at 300 K, without spin–orbit coupling. The plasma frequency is Drude's, unscreened. All electrons are taken to have one mean free path λ, which isn't calculated. Correlations that make electrons heavier are left out."], "caution": "The crystal's structure or ground state is in some doubt; see the notes after the results.", "values": {"plasma_frequency_eV": 4.4, "rms_fermi_velocity_1e5_m_per_s": 4.92, "resistivity_times_mean_free_path_1e-16_ohm_m2": 13.1}, "structure": {"cell": {"a": 7.168}, "sites": [["Ca", "4a", 0, 0, 0], ["La", "4b", 0.5, 0.5, 0.5], ["Cu", "8c", 0.25, 0.25, 0.25]], "relaxed_in": "r²SCAN", "starting_structure": "a calculated one from the Alexandria database"}, "ground_state": {"method": "r²SCAN", "program": "dft", "energy_above_hull_meV_per_atom": 50, "magnetic_order": "none"}, "notes_on_the_results": {"notes": ["On their own k-mesh, these sums have 0.70 states per eV and atom at the Fermi level.", "The remaining notes are on the crystal's structure and ground state.", "Another structure of this formula, one built by analogy with a form of LaEuCu₂, in space group P2_1/m, lies 46 meV per atom below the crystal."]}, "run_times": {"this_property": ["r²SCAN single point with band energies, 5 runs (4 atoms, 8×8×8 k-mesh): from 9 s (bands at 35 k-points) to 20 s (bands at 320 k-points) on 4 vCPUs (Intel Xeon), summing to 70 s.", "BoltzTraP2, band interpolation and Boltzmann transport, 3 runs (4 atoms, 3 bands): from 4 s (84 irreducible k-points) to 5 s (195 irreducible k-points) on 4 vCPUs (AMD EPYC), summing to 14 s.", "Together these used 5.6 vCPU-minutes."]}}